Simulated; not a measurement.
{"formula": "Hf2CoAl8", "space_group": "P4/mmm", "property": "optical response and colour of a metal", "method": {"name": "r²SCAN", "program": "dft", "known_error": "In our tests on 21 metals, its reflectance near 633 nm missed the measured one by 4 percentage points in the median, but by 19 to 28 in copper, TiN and AuAl₂, and in an earlier test by 38 in VN."}, "notes": ["The spectrum is that of independent particles, without local fields or spin–orbit coupling. The free electrons' damping isn't calculated, but taken as 0.1 eV. The transitions between bands are smeared by 0.1 eV, and their lifetimes, which would smooth peaks and dips, are left out.", "A reflectance is a flat surface's at normal incidence, and the colour is that of its mirror reflection in daylight. They and ε are means over polarisations. The film is free-standing and has that mean ε, and the sunlight is AM1.5G. The sphere is far smaller than the wavelength, and a value for a range is a mean over photon energy.", "The lowest plasmon is taken as the first energy at which ε₁ rises through zero with an ε₂ under 2, or under 5 if that zero is sharp. The strongest peak of energy loss can lie far higher. Over 8 eV ε₁ often grazes zero, so the plasmon can be many eV wide, and another zero could have counted. Its energy hasn't been tested against measurement.", "The remaining notes are on the crystal's structure and ground state.", "r²SCAN puts the magnetic metals Cr, Fe and Co too low in energy beside many of their compounds, so one that has been made can seem unstable, most of all where that element is among its competing phases."], "structure": {"cell": {"a": 4.074, "c": 10.676}, "sites": [["Hf", "2g", 0, 0, 0.3107], ["Co", "1a", 0, 0, 0], ["Al", "2e", 0, 0.5, 0.5], ["Al", "2h", 0.5, 0.5, 0.3084], ["Al", "4i", 0, 0.5, 0.1206]], "relaxed_in": "r²SCAN", "starting_structure": "a calculated one from the Alexandria database"}, "values": {"unscreened_plasma_energy_of_free_electrons_eV": 4.57, "least_unscreened_plasma_energy_over_polarisations_eV": 2.46, "polarisation_of_plasmon_and_onset": "across c", "lowest_plasmon_eV": 17.09, "interband_onset_eV": null, "reflectance_percent": {"450 nm": 50, "550 nm": 49, "633 nm": 53, "650 nm": 54}, "permittivity_at_633_nm": {"ε1": -0.8, "ε2": 18}, "interband_ε2": {"0.5 eV": 61, "0.75 eV": 38, "1 eV": 29, "1.25 eV": 29, "1.5 eV": 22, "2 eV": 18, "3 eV": 18, "5 eV": 12}, "plasmonic_quality_−ε1/ε2_at_633_nm": 0.04, "colour_CIELAB": {"L*": 76, "a*": 3, "b*": 0, "C*": 3}, "sunlight_absorbed_by_an_opaque_piece_percent": 41, "daylight_through_a_10_nm_film_percent": 26, "width_of_hyperbolic_range_eV": 0.0, "absorption_of_a_small_sphere_in_water_um2_per_um3": {"400 to 700 nm": 13, "700 to 1350 nm": 5.7}, "mean_interband_ε2_from_800_to_2500_nm": 33}, "ground_state": {"method": "r²SCAN", "program": "dft", "energy_above_hull_meV_per_atom": 6, "magnetic_order": "none"}, "notes_on_the_results": {"notes": ["The free electrons' plasma energy is 4.57 eV (5.3 across c and 2.5 along c). The plasmon is given for light polarised across c, where the crystal conducts best. That polarisation's ε₁ first rises through zero at 1.67 eV, but with an ε₂ of 17 that is too damped to count as a plasmon. The lowest zero that is sharp, or has little loss, is the plasmon at 17.09 eV.", "For light polarised across c, the ε₂ of the transitions between bands is already over 1 at 0.3 eV, the lowest energy that is looked at, so no onset is given. A clear window, in which it stays under 1 just above the plasmon, is looked for only where the plasmon lies under 5 eV.", "At 633 nm, by axis, ε is 0.89 + 17i across c and −4.2 + 22i along c. Depending on the polarisation, it reflects 50% across c and 59% along c, a contrast of 9 points.", "The absorption of a small sphere of it in water has no strong, clear peak between 0.5 and 5 eV, but rises to 44 μm² per μm³ by 5 eV. The sphere's plasmon needs ε₁ near −3.5 and a small ε₂.", "From 1.67 eV to 2.44 eV, ε₁ is negative for one polarisation and positive for another, and that is the widest of several such stretches. But to count as hyperbolic it has to be larger in size than ε₂ in both, and no such range is 0.05 eV wide. Within that stretch it comes nearest at 2.06 eV, where ε is 2.1 + 16i across c and −2.7 + 20i along c."]}, "run_times": {"this_property": ["r²SCAN single point with independent-particle optics (11 atoms, 324 k-points, 69 empty bands, k·p interpolation between the k-points): 12 min on 4 vCPUs (AMD EPYC)."]}}